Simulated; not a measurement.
{"property": "core-level binding energies and their shifts (XPS)", "surface": "bare W(110)", "species": "Sn(NMe2)4 (tetrakis(dimethylamido)tin), after a reaction on the surface. It is split into C4H12N2Sn (bonded to the surface's W) and 2 × C2H6N (bonded to the surface's W). Within the adsorbate 2 Sn–N bonds opened.", "structure_from": "r²SCAN+rVV10 in our DFT code relaxed it, after a search with a learned potential. That search was for the whole adsorbate and met this product on the way, so other products may lie lower, and the barrier to it wasn't calculated. In that functional it lies at -6.61 eV from the clean slab and the free adsorbate.", "series": ["Core levels of the products of the adsorption of the compounds M(NMe2)4 on bare W(110), changing the central atom M", "Core levels of the products of the adsorption of Sn(NMe2)4 on the close-packed faces of bare metals, changing the metal", "Core levels of the products of the adsorption of Sn(NMe2)4 on the metals, nitrides and oxides that meet in selective deposition, changing the surface"], "slab": "The slab was cut from the bulk crystal, with 4 atomic layers. The lowest 2 are held at the bulk's places. Here its cell has 64 W, Sn, 8 C, 4 N and 24 H in all, on 1.13 nm², which makes 0.88 of the added species per nm².", "definition": "A binding energy is the energy that takes one electron out of that atom's core shell, with the other electrons relaxed and the nuclei held, as in the main line of an X-ray photoelectron spectrum (XPS). It counts from the Fermi level. For a shift from a gas, the clean face's work function is added. A shift is this line less the other, so that a positive one is a higher binding energy. Its initial-state part is the change in the depth of the shell's Kohn–Sham level without a hole, and its final-state part is the rest, which is negative where the hole is better screened. Satellites, multiplets and vibrations are left out.", "method": "Plane-wave PAW DFT in VASP 6.6.1, in r²SCAN, RPBE and PBEsol, all on that one structure, with a cutoff of 450 eV, real-space projectors, Gaussian smearing of 0.15 eV, a Γ-centred 3×3 mesh, and the Coulomb kernel cut off across the vacuum. The PAW files are W_sv_GW, Sn_d, C, N_GW and H. Each energy is the difference of two self-consistent total energies, with and without the hole (ΔSCF). The hole is spherical and has no spin, and the rest of the core is frozen. The runs have no spin. The electron goes to the Fermi level. Our own classical correction, for a charge and its mirror image with the calculated dipole, takes out the repulsion of the hole's periodic images. Charges are Bader's, from critic2, and count the hole's own. They're only a rough guide to a shift, since a hole makes its atom's basin swell, and the border between two atoms of one element moves easily. So a species' gain of Bader electrons overstates what the hole draws from the slab, most of all where its atom is bonded to the surface. A bond here is a distance within about 0.4 Å of the sum of two covalent radii.", "scale": "The calculation gives only differences, so each functional is made to match one measured line of each element, which no shift depends on: Sn 3d5/2 at 484.9 eV from the Fermi level in white tin (as given by the X-Ray Data Booklet); N 1s at 405.52 eV in NH3 gas (as given by Jana and Herbert, 2023); C 1s at 290.84 eV in CH4 gas (as given by Wang and Chong, 2025); W 4f7/2 at 31.4 eV from the Fermi level in tungsten (as given by the X-Ray Data Booklet).", "known_errors": "Our lab check was on faces of metals, clean and with atoms or small molecules. r²SCAN missed 19 measured shifts of the substrate's own top atoms by 0.07 eV on average, or 20% of their mean size (RPBE by 0.06 eV and PBEsol by 0.06 eV), and by 0.1 at most, and had the right sign in 15 of the 15 of 0.2 eV or more. It missed 34 binding energies by 0.20 eV on average, or 0.05% (RPBE by 0.26 eV and PBEsol by 0.27 eV), and by 0.7 at most. In a change of those from one species or surface to another it missed by 0.29 eV, or 23% of the changes' mean size. That met our own marks. It had no case like this one, with such a species on this sort of substrate, so these values' errors may be larger. The scale of Sn is set in a metallic crystal, and carries over to other materials less well. On such scales r²SCAN's binding energies of gases were off from measurements by -0.1 to +0.1 eV for Sn, -1.2 to -0.3 eV for Ti, -1.1 to -0.3 eV for Cr, +0.3 to +0.4 eV for Fe and +0.2 to +0.9 eV for Co (at most 0.3%), and no other element was tested. A distance between such a line and another element's has that error too, and shifts between like compounds should be surer. On the molecules by which we chose the PAW files, r²SCAN's shifts differed on average from those of all-electron PySCF, whose whole core relaxes, by 0.03 eV for Sn (1%; 5 molecules; 0.17 eV in the final-state part alone), 0.04 eV for N (1%; 8 molecules; 0.02 eV in the final-state part alone), 0.05 eV for C (1%; 10 molecules; 0.03 eV in the final-state part alone) and 0.07 eV for W (1%; 4 molecules; 0.03 eV in the final-state part alone). In tests on Al, Cu or Ru, a line moved by 0.02 eV on average and 0.07 at most with the holes twice as far apart, at the same coverage (6 holes, in PBEsol); by 0.01 eV on average and 0.02 at most with a finer k-mesh (6 holes, in PBEsol); by 0.04 eV on average and 0.14 at most with a cutoff of 600 eV and exact projectors (6 holes, in r²SCAN). At the top of a tall species the holes' distance moved one by 0.11 eV. No thicker slab of a metal was tested. No shift of a surface species from a free molecule was checked against measurements, and such a one also has the error of the face's vacuum level. The lines are for this coverage, and include the field of the species in the other cells. In three PBEsol tests outside metals, a quarter of the coverage moved a line by 0.14 to 0.37 eV, or 14 to 27% of the species' change to the vacuum level. A line also depends on its structure: bonds 0.02 Å shorter moved one molecule's Hf 4f by 0.22 eV.", "substrate": {"about": "Its own lines are of a hole in a supercell of 64 atoms of the bulk crystal, at the slab's calculated lattice. The scales' crystals have lattices of their own, so even a pure metal's line can differ a little from the one that sets its scale.", "binding_energy_eV": {"W 4f7/2": {"r²SCAN": 31.39, "RPBE": 31.39, "PBEsol": 31.39}}, "clean_face's_work_function_eV": {"r²SCAN": 4.92, "RPBE": 4.68, "PBEsol": 4.92}, "work_function_with_the_species_in_r²SCAN_eV": 3.32}, "lines": [{"line": "Sn 3d5/2", "atom": "Sn1", "which_is": "Sn in C4H12N2Sn, bonded to 2 N, and to 4 W of the surface", "atoms_like_it_with_itself": 1, "bond_lengths_ang": {"N": [2.08, 2.18], "surface W": [2.67, 2.9, 3.09, 3.13]}, "height_over_the_clean_face's_outermost_heavy_atom_ang": 2.3, "binding_energy_eV": {"r²SCAN": 485.21, "RPBE": 485.19, "PBEsol": 485.16}, "shifts": [{"from": "free Sn(NMe2)4's Sn bonded to 4 N", "eV": {"r²SCAN": -1.35, "RPBE": -1.45, "PBEsol": -1.25}, "initial-state_part_in_r²SCAN_eV": 1.37, "final-state_part_in_r²SCAN_eV": -2.72}], "in_r²SCAN": {"bader_charge_without_and_with_the_hole_e": [0.8, 0.7], "species'_gain_of_bader_electrons_with_the_hole": 1.04, "correction_for_the_hole's_images_already_included_eV": 0.0}}, {"line": "N 1s", "atom": "N2", "which_is": "N in C2H6N, bonded to 2 C, and to 2 W of the surface", "atoms_like_it_with_itself": 2, "bond_lengths_ang": {"C": [1.47, 1.47], "surface W": [2.15, 2.28]}, "height_over_the_clean_face's_outermost_heavy_atom_ang": 1.9, "binding_energy_eV": {"r²SCAN": 398.54, "RPBE": 398.63, "PBEsol": 398.77}, "shifts": [{"from": "free Sn(NMe2)4's N bonded to 2 C and Sn", "eV": {"r²SCAN": 0.08, "RPBE": -0.01, "PBEsol": 0.14}, "initial-state_part_in_r²SCAN_eV": 2.38, "final-state_part_in_r²SCAN_eV": -2.3}], "in_r²SCAN": {"bader_charge_without_and_with_the_hole_e": [-1.23, -1.2], "species'_gain_of_bader_electrons_with_the_hole": 0.62, "correction_for_the_hole's_images_already_included_eV": -0.01}}, {"line": "C 1s", "atom": "C3", "which_is": "C in C2H6N, bonded to 3 H and N", "atoms_like_it_with_itself": 4, "bond_lengths_ang": {"H": [1.1, 1.1, 1.1], "N": [1.47]}, "height_over_the_clean_face's_outermost_heavy_atom_ang": 2.8, "binding_energy_eV": {"r²SCAN": 285.4, "RPBE": 285.36, "PBEsol": 285.33}, "shifts": [{"from": "free Sn(NMe2)4's C bonded to 3 H and N", "eV": {"r²SCAN": -0.65, "RPBE": -0.84, "PBEsol": -0.7}, "initial-state_part_in_r²SCAN_eV": 1.82, "final-state_part_in_r²SCAN_eV": -2.47}], "in_r²SCAN": {"bader_charge_without_and_with_the_hole_e": [0.41, -0.77], "species'_gain_of_bader_electrons_with_the_hole": 0.62, "range_of_the_like_atoms'_initial-state_shifts_from_this_one_eV": [-0.12, 0.08], "correction_for_the_hole's_images_already_included_eV": -0.01}}, {"line": "N 1s", "atom": "N4", "which_is": "N in C4H12N2Sn, bonded to 2 C and Sn, and to W of the surface", "atoms_like_it_with_itself": 1, "bond_lengths_ang": {"C": [1.46, 1.46], "Sn": [2.18], "surface W": [2.32]}, "height_over_the_clean_face's_outermost_heavy_atom_ang": 2.4, "binding_energy_eV": {"r²SCAN": 398.48, "RPBE": 398.52, "PBEsol": 398.68}, "shifts": [{"from": "free Sn(NMe2)4's N bonded to 2 C and Sn", "eV": {"r²SCAN": 0.02, "RPBE": -0.12, "PBEsol": 0.05}, "initial-state_part_in_r²SCAN_eV": 2.36, "final-state_part_in_r²SCAN_eV": -2.34}], "in_r²SCAN": {"bader_charge_without_and_with_the_hole_e": [-1.27, -1.21], "species'_gain_of_bader_electrons_with_the_hole": 0.67, "correction_for_the_hole's_images_already_included_eV": -0.01}}, {"line": "N 1s", "atom": "N5", "which_is": "N in C4H12N2Sn, bonded to 2 C and Sn", "atoms_like_it_with_itself": 1, "bond_lengths_ang": {"C": [1.44, 1.45], "Sn": [2.08]}, "height_over_the_clean_face's_outermost_heavy_atom_ang": 4.3, "doubt": "With a hole in every cell the work function is under 2 eV, so the species probably draws too many electrons. In one such test, putting the holes twice as far apart cut those by 30%, and the line by 0.11 eV. The hole draws much of an electron from the slab, although it lies over 4 Å above the surface. That state may be weak in a spectrum, whose main line would then lie higher.", "binding_energy_eV": {"r²SCAN": 397.9, "RPBE": 397.92, "PBEsol": 398.05}, "shifts": [{"from": "free Sn(NMe2)4's N bonded to 2 C and Sn", "eV": {"r²SCAN": -0.57, "RPBE": -0.71, "PBEsol": -0.58}, "initial-state_part_in_r²SCAN_eV": 1.56, "final-state_part_in_r²SCAN_eV": -2.13}], "in_r²SCAN": {"bader_charge_without_and_with_the_hole_e": [-1.25, -1.17], "species'_gain_of_bader_electrons_with_the_hole": 0.79, "correction_for_the_hole's_images_already_included_eV": -0.08}}, {"line": "C 1s", "atom": "C6", "which_is": "C in C4H12N2Sn, bonded to 3 H and N", "atoms_like_it_with_itself": 4, "bond_lengths_ang": {"H": [1.09, 1.1, 1.1], "N": [1.44]}, "height_over_the_clean_face's_outermost_heavy_atom_ang": 5.4, "doubt": "With a hole in every cell the work function is under 2 eV, so the species probably draws too many electrons. In one such test, putting the holes twice as far apart cut those by 30%, and the line by 0.11 eV. The hole draws much of an electron from the slab, although it lies over 4 Å above the surface. That state may be weak in a spectrum, whose main line would then lie higher.", "binding_energy_eV": {"r²SCAN": 286.13, "RPBE": 286.13, "PBEsol": 286.08}, "shifts": [{"from": "free Sn(NMe2)4's C bonded to 3 H and N", "eV": {"r²SCAN": 0.08, "RPBE": -0.07, "PBEsol": 0.05}, "initial-state_part_in_r²SCAN_eV": 1.61, "final-state_part_in_r²SCAN_eV": -1.53}], "in_r²SCAN": {"bader_charge_without_and_with_the_hole_e": [0.37, -0.74], "species'_gain_of_bader_electrons_with_the_hole": 0.75, "range_of_the_like_atoms'_initial-state_shifts_from_this_one_eV": [-0.12, 0.07], "correction_for_the_hole's_images_already_included_eV": -0.16}}, {"line": "W 4f7/2", "atom": "W7", "which_is": "surface W bonded to 10 W, and to N and Sn of the species", "atoms_like_it_with_itself": 3, "bond_lengths_ang": {"W": "2.69 to 3.26", "species N": [2.29], "species Sn": [3.09]}, "height_over_the_clean_face's_outermost_heavy_atom_ang": 0.1, "binding_energy_eV": {"r²SCAN": 31.28, "RPBE": 31.29, "PBEsol": 31.3}, "shifts": [{"from": "the substrate's own line", "eV": {"r²SCAN": -0.11, "RPBE": -0.1, "PBEsol": -0.09}, "initial-state_part_in_r²SCAN_eV": 0.04, "final-state_part_in_r²SCAN_eV": -0.15}], "in_r²SCAN": {"bader_charge_without_and_with_the_hole_e": [0.26, -0.32], "correction_for_the_hole's_images_already_included_eV": 0.0}}, {"line": "W 4f7/2", "atom": "W8", "which_is": "surface W bonded to 10 W, and to N of the species", "atoms_like_it_with_itself": 2, "bond_lengths_ang": {"W": "2.69 to 3.18", "species N": [2.15]}, "height_over_the_clean_face's_outermost_heavy_atom_ang": 0.1, "binding_energy_eV": {"r²SCAN": 31.2, "RPBE": 31.2, "PBEsol": 31.21}, "shifts": [{"from": "the substrate's own line", "eV": {"r²SCAN": -0.19, "RPBE": -0.19, "PBEsol": -0.18}, "initial-state_part_in_r²SCAN_eV": -0.07, "final-state_part_in_r²SCAN_eV": -0.12}], "in_r²SCAN": {"bader_charge_without_and_with_the_hole_e": [0.3, -0.29], "correction_for_the_hole's_images_already_included_eV": 0.0}}, {"line": "W 4f7/2", "atom": "W9", "which_is": "surface W bonded to 10 W, and to Sn of the species", "atoms_like_it_with_itself": 1, "bond_lengths_ang": {"W": "2.69 to 3.28", "species Sn": [2.67]}, "height_over_the_clean_face's_outermost_heavy_atom_ang": 0.0, "binding_energy_eV": {"r²SCAN": 31.03, "RPBE": 31.05, "PBEsol": 31.06}, "shifts": [{"from": "the substrate's own line", "eV": {"r²SCAN": -0.36, "RPBE": -0.34, "PBEsol": -0.33}, "initial-state_part_in_r²SCAN_eV": -0.26, "final-state_part_in_r²SCAN_eV": -0.1}], "in_r²SCAN": {"bader_charge_without_and_with_the_hole_e": [-0.04, -0.66], "correction_for_the_hole's_images_already_included_eV": 0.0}}], "agreement_of_the_functionals": {"shifts_whose_sign_they_agree_on": 5, "shifts_whose_sign_they_disagree_on": 0, "other_shifts_within_0.1_eV_of_zero_in_one_or_more": 4, "their_mean_span": "0.12 eV, or 31% of the shifts' mean size"}, "clean_face's_top_atoms'_binding_energies_in_r²SCAN_eV": ["W bonded to 10 W, 0.0 Å deep: 31.16", "W bonded to 14 W, 2.2 Å deep: 31.40"], "structure": {"about": "In Å, with z along the outward normal. The atoms with lines are numbered, and the rest of the species and the slab's nearest atoms follow.", "cell_ang": [[10.951, 0.0, 0.0], [-3.65, 10.325, 0.0], [0.0, 0.0, 23.0]], "atoms": ["Sn1 0.00 0.00 0.00", "N2 -3.23 1.56 -0.43", "C3 1.50 -3.06 0.48", "N4 1.23 1.79 0.12", "N5 -0.46 -0.31 2.00", "C6 0.43 0.07 3.07", "W7 1.93 -1.10 -2.15", "W8 -4.42 1.58 -2.22", "W9 -0.82 -1.09 -2.29", "C 0.62 2.98 0.71", "C 2.59 1.67 0.65", "H -0.42 3.08 0.38", "H 1.17 3.88 0.38", "H 0.65 2.96 1.81", "H 2.61 1.70 1.75", "H 3.21 2.51 0.29", "H 3.06 0.74 0.31", "C -1.19 -1.52 2.30", "H -1.75 -1.87 1.43", "H -1.91 -1.35 3.11", "H -0.53 -2.35 2.62", "H 1.20 -0.69 3.28", "H 0.92 1.01 2.85", "H -0.14 0.21 4.00", "N 2.51 -2.48 -0.42", "C 3.61 -2.07 0.46", "H 1.88 -3.98 0.93", "H 1.23 -2.35 1.28", "H 0.56 -3.29 -0.04", "H 3.24 -1.38 1.24", "H 4.42 -1.55 -0.08", "H 4.07 -2.94 0.95", "C -3.23 2.73 0.47", "C -3.47 0.41 0.46", "H -2.97 3.66 -0.06", "H -2.49 2.59 1.27", "H -4.21 2.89 0.92", "H -3.38 -0.55 -0.07", "H -4.47 0.46 0.89", "H -2.72 0.38 1.26", "W 2.90 -3.60 -2.22", "W -1.73 1.49 -2.14", "W -3.52 -1.08 -2.33", "W 1.07 1.59 -2.18", "W 4.70 -1.02 -2.34", "W -2.58 4.13 -2.34", "W 0.10 -3.64 -2.33", "W -1.71 -2.35 -4.49", "W 0.13 0.25 -4.44", "W -3.51 2.81 -4.45", "W -5.33 4.13 -2.31", "W -7.13 1.55 -2.30", "W 1.05 -2.34 -4.44", "W -5.36 0.25 -4.47", "W 2.85 0.26 -4.44", "W 3.78 -6.17 -2.30", "W -2.61 -3.62 -2.31", "W 6.54 -6.18 -2.33", "W -2.61 0.25 -4.44", "W -6.25 2.82 -4.45", "W 3.76 -2.33 -4.45", "W 5.62 -3.61 -2.31"]}, "run_times": ["the ground state of a slab in VASP, in PBEsol and then RPBE and then r²SCAN (101 atoms): 8,157 s on 16 vCPUs (AMD EPYC).", "a core hole of a slab in VASP, in PBEsol and then RPBE and then r²SCAN, 9 runs (101 atoms): 4,303 to 10,115 s each on 16 vCPUs (AMD EPYC, Intel Xeon)."]}